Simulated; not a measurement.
{"formula": "Pd3AuZn8", "space_group": "C2/m", "property": "plasma frequency and Fermi velocity", "method": {"name": "r²SCAN", "program": "The DFT code and BoltzTraP2 26.3.1", "known_error": "In our tests on 28 metals, its plasma frequencies missed the measured ones by 13% in the median and were mostly too high, most of all in the magnets Fe and FeSn, at 1.7 and 2.6 times the measured."}, "notes": ["BoltzTraP2 interpolated the bands from 14156 irreducible k-points. The sums over the Fermi surface are at 300 K, without spin–orbit coupling. The plasma frequency is Drude's, unscreened. All electrons are taken to have one mean free path λ, which isn't calculated. Correlations that make electrons heavier are left out."], "values": {"plasma_frequency_eV": 7.01, "rms_fermi_velocity_1e5_m_per_s": 9.59, "resistivity_times_mean_free_path_1e-16_ohm_m2": 11.0, "lowest_plasma_frequency_eV": 5.57, "highest_plasma_frequency_eV": 7.74, "resistivity_times_mean_free_path_along_best_axis_1e-16_ohm_m2": 9.71, "resistivity_times_mean_free_path_along_worst_axis_1e-16_ohm_m2": 14.3}, "structure": {"cell": {"a": 5.51, "b": 8.389, "c": 7.396, "beta": 88.58}, "sites": [["Pd", "2a", 0, 0, 0], ["Pd", "4h", 0, 0.2452, 0.5], ["Au", "2b", 0, 0.5, 0], ["Zn", "4i", 0.1804, 0, 0.6691], ["Zn", "4i", 0.3165, 0, 0.3464], ["Zn", "8j", 0.2038, 0.2465, 0.171]], "relaxed_in": "r²SCAN", "starting_structure": "a calculated one from the Alexandria database"}, "ground_state": {"method": "r²SCAN", "program": "dft", "energy_above_hull_meV_per_atom": 64, "magnetic_order": "none"}, "notes_on_the_results": {"notes": ["The plasma frequency is 7.74 eV normal to the ab plane, 7.52 along b and 5.57 along a, with a root mean square of 7.01. On their own k-mesh, these sums have 0.29 states per eV and atom at the Fermi level.", "The resistivity times λ is 9.71 × 10⁻¹⁶ Ω m² normal to the ab plane, 9.96 along b and 14.3 along a, with a harmonic mean of 11.0."]}, "run_times": {"this_property": ["r²SCAN single point with band energies, 25 runs (12 atoms, 294 k-points): from 12 s (bands at 125 k-points) to 59 s (bands at 1,415 k-points) on 16 vCPUs, summing to 13 min.", "BoltzTraP2, band interpolation and Boltzmann transport, 4 runs (12 atoms, 5 bands): from 13 s (125 irreducible k-points) to 56 s (2,457 irreducible k-points) on 4 vCPUs (AMD EPYC), summing to 1.9 min.", "BoltzTraP2, band interpolation and Boltzmann transport, 2 runs (12 atoms, 5 bands): 2.9 min (7,096 irreducible k-points) and 9.9 min (14,156 irreducible k-points) on 32 vCPUs.", "Together these used 10 vCPU-hours."]}}